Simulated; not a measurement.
{"formula": "Rb2GdTmS4", "space_group": "P-3m1", "property": "band gap", "method": {"name": "HSE06, without phonons or spin–orbit coupling", "program": "our DFT code", "known_error": "In our tests on six semiconductors with 4f electrons in the core, HSE06's gap was narrower than the measured one, mostly an edge of absorption, by 0.35 eV on average and by up to 0.6."}, "notes": ["Whether the gap is direct is judged in the zone of the magnetic cell, which is twice as large as the crystal's primitive cell and folds its bands.", "Real 4f levels can lie within the gap, and absorb light below it.", "HSE06 with spin–orbit coupling isn't set up here for magnets.", "The remaining notes are on the crystal's structure and ground state.", "Tm is calculated as trivalent, with its 4f electrons held in the core, so their moment and levels are left out. Its PAW file is pslibrary's, regenerated with an added f projector that was set by agreement with VASP.", "Tm's empty 4f level may really lie below the conduction band, and narrow the gap.", "r²SCAN+rVV10 can choose the wrong magnetic order, or give one to a crystal that really has none."], "structure": {"cell": {"a": 4.029, "c": 15.231}, "sites": [["Rb", "2d", "1/3", "2/3", 0.2524], ["Gd", "1a", 0, 0, 0], ["Tm", "1b", 0, 0, 0.5], ["S", "2d", "1/3", "2/3", 0.5941], ["S", "2d", "1/3", "2/3", 0.9007]], "relaxed_in": "r²SCAN+rVV10", "starting_structure": "a calculated one from the Open Quantum Materials Database"}, "values": {"band_gap_eV": 3.25, "gap_type": "direct", "least_direct_gap_eV": 3.25, "band_gap_with_spin_orbit_eV": null}, "ground_state": {"method": "r²SCAN+rVV10", "program": "our DFT code", "energy_above_hull_meV_per_atom": 3, "band_gap_eV": 2.66, "magnetic_order_without_the_4f_moments_of_Tm": "antiferromagnetic"}, "run_times": {"this_property": ["Our DFT code, HSE06 single point with band energies (16 atoms, 18 k-points, bands at 5 k-points, spin-polarised): 6.0 min on 16 vCPUs (Intel Xeon)."]}}